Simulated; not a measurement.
{"material": "amorphous Si₆₁Li₂₅B₁₄ oxide", "nominal_atomic_percent": {"B": 5.48, "Li": 9.78, "O": 60.86, "Si": 23.87}, "how_its_cells_were_made": "The learned potential PET-MAD-S 1.6 cooled 6 melts of about 100 atoms (starting temperature 4100 to 4500 K) at 110 to 120 K/ps, with its pressure corrected to DFT's, to 45% of their starting temperature, and then to 300 K in a few ps. VASP, in r²SCAN+rVV10 without spin, then relaxed each glass's atoms and volume at 0 K. Springs kept the hot anions from pairing. So fast a quench leaves more disorder than a real glass has, and the composition may really crystallise or unmix.", "cell": "Number 2 of 6. One cell's values scatter about the glass's.", "atoms_in_the_cell": {"B": 5, "Li": 9, "O": 60, "Si": 24}, "structure": {"method": "A learned potential's quench, last relaxed in r²SCAN+rVV10 by our DFT code.", "cubic_cell_side_angstrom": 10.887, "positions_angstrom": {"B": [[5.06, 8.96, 5.24], [1.43, 10.07, 7.27], [0.79, 7.94, 10.42], [5.52, 5.62, 3.05], [3.88, 6.84, 5.84]], "Li": [[7.24, 0.12, 9.23], [10.29, 3.43, 6.9], [9.52, 1.57, 8.65], [0.37, 4.27, 3.44], [2.36, 6.33, 9.95], [2.46, 4.93, 7.41], [7.76, 7.73, 2.34], [8.17, 5.79, 3.67], [2.09, 0.56, 10.62]], "O": [[2.15, 2.97, 6.92], [3.39, 1.78, 2.3], [3.17, 8.14, 2.85], [9.9, 2.71, 0.81], [0.61, 6.88, 9.38], [4.41, 8.21, 8.94], [2.87, 6.48, 5.02], [6.27, 9.51, 5.47], [4.68, 10.38, 2.42], [10.03, 4.8, 9.99], [4.13, 1.3, 6.88], [6.69, 1.09, 7.39], [9.46, 0.71, 2.58], [10.67, 5.4, 7.4], [0.39, 7.42, 0.82], [7.43, 4.82, 8.07], [10.54, 4.97, 1.7], [0.65, 9.72, 6.19], [3.4, 10.45, 10.02], [7.91, 0.61, 5.11], [2.24, 9.17, 7.89], [6.5, 7.25, 7.61], [0.81, 2.0, 2.66], [5.3, 5.7, 9.3], [7.93, 9.55, 3.39], [2.46, 2.08, 9.4], [8.91, 9.17, 5.83], [2.25, 8.12, 10.38], [4.04, 3.25, 0.07], [5.79, 1.58, 1.13], [3.99, 9.7, 4.81], [5.25, 3.37, 7.99], [10.35, 4.68, 4.94], [0.07, 9.12, 10.0], [8.5, 6.21, 6.1], [0.09, 2.67, 8.55], [1.39, 0.5, 7.63], [8.98, 0.06, 9.83], [6.46, 6.53, 2.89], [10.8, 7.34, 5.52], [6.52, 3.51, 10.26], [2.67, 4.75, 9.19], [2.39, 1.58, 4.77], [8.99, 2.21, 6.96], [5.55, 1.67, 3.73], [4.92, 7.63, 5.45], [0.23, 0.4, 0.56], [10.51, 9.47, 3.79], [4.22, 3.39, 5.24], [4.12, 5.72, 2.86], [5.94, 4.32, 3.47], [1.37, 6.22, 2.95], [6.84, 2.97, 5.54], [1.4, 3.7, 0.32], [2.13, 10.54, 3.08], [3.95, 6.33, 7.12], [9.51, 6.99, 2.85], [9.34, 9.45, 1.2], [5.37, 1.3, 9.49], [8.92, 6.83, 8.66]], "Si": [[7.82, 6.32, 7.58], [10.02, 10.17, 10.74], [9.37, 9.97, 2.73], [3.06, 9.1, 9.35], [2.64, 3.53, 10.16], [10.83, 6.56, 2.09], [7.7, 1.77, 6.23], [1.44, 2.02, 8.13], [4.88, 1.11, 2.38], [10.7, 4.06, 0.38], [10.12, 5.91, 5.89], [5.39, 2.41, 10.71], [6.15, 4.37, 8.93], [3.48, 9.65, 3.26], [3.24, 2.29, 5.93], [2.88, 6.63, 3.37], [5.3, 1.74, 7.92], [2.15, 1.26, 3.22], [5.03, 6.92, 8.25], [10.46, 8.91, 5.34], [5.64, 3.12, 4.47], [10.52, 1.47, 1.64], [7.73, 9.92, 4.99], [10.29, 5.98, 8.9]]}}, "density": {"method": "The volume that VASP's r²SCAN+rVV10 gave after the learned potential's quench.", "known_error": "It was 4% from the measured density (root mean square) in 45 oxide glasses and dense films.", "g_per_cm3": 2.25}, "thermal_conductivity": {"method": "Calculated by the harmonic theory of Allen and Feldman, in r²SCAN+rVV10 without spin, by our plane-wave PAW DFT code. That relaxed the cell's atoms again at its volume, to 0.003 eV/Å, and found its force constants by perturbation theory, at 500 eV and Γ. They were interpolated to 4×4×4 wavevectors, with the long-ranged forces of the Born charges. A mode's diffusivity sums its couplings to the others by the heat flux, and we gave that sum's delta function a Gaussian's standard deviation of 1.6 meV, which is four spacings of the lower half of the modes. The modes have Bose–Einstein statistics, and the structure is frozen at every temperature. Anharmonicity, the long free paths of sound waves, any electrons' heat and a film's interfaces are left out.", "known_error": "It usually reads low, and it failed its check on films. For about 55 bulk oxide glasses at room temperature, it gave a median 0.8 of the measured value, and 0.65 to 1.1 for eight in ten. About a quarter of those were measured as diffusivities, which we multiplied by our own heat capacities. For 19 oxide and nitride films the median was 0.8 too, but that range was 0.5 to 1.6, and it predicted the changes between one laboratory's films no better than assuming none. In–Zn and In–Ga–Zn oxides read 0.45 to 0.75, and no oxide of Hf or Zr could be checked. Other temperatures are nearly unchecked, and the cold values can be much lower still, as Si₃N₄'s was at 100 K.", "cautions": ["Some of these results are doubtful; see the notes after them."], "at_300_k_w_per_m_k": 0.804, "along_x_y_and_z_at_300_k_w_per_m_k": [0.815, 0.801, 0.794], "by_temperature_w_per_m_k": {"100 K": 0.396, "150 K": 0.551, "200 K": 0.661, "250 K": 0.742, "300 K": 0.804, "400 K": 0.89, "500 K": 0.946, "600 K": 0.982}, "notes_on_the_results": {"cautions": ["In this cell, some interpolated modes away from Γ are imaginary, and are left out."]}}, "dielectric_response": {"method": "Perturbation theory in r²SCAN+rVV10 by our DFT code, on a shifted 2×2×2 mesh, with the ions' part from the harmonic modes at Γ. One soft mode can dominate that part in a cell.", "known_error": "These weren't themselves checked against measurements. In 356 oxide cells both constants were a median 2% above those of a method in VASP, whose static constant erred by about 25% against measured oxides. That one was 1.6 to 1.8 times too high for five of nine films with much La or Zr, and only 0.4 to 0.6 of the four highest measured constants, those of Nb₂O₅, SrTa₂O₆, LaLuO₃ and a bismuth borate.", "electronic_dielectric_constant": 2.25, "static_dielectric_constant": 5.17, "mean_born_charges_e": {"B": 2.31, "Li": 1.06, "O": -1.59, "Si": 3.11}}, "run_times": ["r²SCAN+rVV10 relaxation, perturbation theory with a field and Allen–Feldman sums in our DFT code (98 atoms): 295 s on 16 vCPUs (AMD EPYC)."]}